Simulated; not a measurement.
{"formula": "AlN", "crystal": "AlN", "space_group": "P6_3mc", "property": "how much a point defect lowers the lattice thermal conductivity", "of": {"defect": "Ta on Al's site", "site": "2b (0.3333, 0.6667, 0.0017)", "charge": 0, "unpaired_electrons": 2, "guest's_distance_from_that_site_in_r²SCAN_Å": 0.3, "masses_amu": {"Ta": 180.9, "Al": 27.0}, "1e20_per_cm3_as_percent_of_the_atoms": 0.1}, "series": ["Defects on Al's site in AlN, at a charge of 0, as scatterers of heat", "Ta on Al's site in AlN, at each charge, as a scatterer of heat", "Ta on Al's site in different crystals, at a charge of 0, as a scatterer of heat"], "method": {"programs": "VASP 6.6.1 for the forces, phono3py 4.13 for three-phonon scattering and the Boltzmann equation, FourPhonon 1.3 for four-phonon scattering, and our own scripts for the sum over the three lowest branches, isotope scattering (by Tamura's formula), relaxations, force constants and T-matrix", "steps": ["The defect's spin and starting structure were taken from a separate search of ours in VASP, among several structures. By that search's energies in r²SCAN, set against HSE06's band edges, this is its stable charge for Fermi levels from 4.12 to 5.27 eV above the valence-band top, in a gap of 5.6 eV.", "It was relaxed in r²SCAN in supercells of 72 and 192 sites, and from r²SCAN's structure in HSE06 and in PBEsol in 72, each at that method's own lattice constants, with its spin held. Since one k-point can distort a defect in the small supercell, r²SCAN relaxed it there with 3 symmetric ones, and the force that one alone then leaves was taken out of the other two methods' relaxations. Its distances and stretching constants are given for the large supercell in r²SCAN, and for the small one in the other two. ", "In each of those, force constants were calculated for the guest and its first neighbours, and for any far-moved or spin-bearing atoms and their neighbours, by moves of ±0.02 Å, with symmetry used for equivalent atoms. In r²SCAN's small supercell that was done for the nearest 18 atoms, out to about the second neighbours, and every method takes the outer ones' part from there. HSE06 and PBEsol take the change from the small supercell to the large one from r²SCAN. Further out, to about 9 Å, the change in the force constants comes from the defect's strain and the pure crystal's third-order constants.", "Each phonon's rate of scattering is the T-matrix's, which holds to all orders for one defect in an endless crystal (after Mingo and others, 2010). It's averaged over the defect's orientations, multiplied by the concentration, and added to the phonon's other rates. A rate that is given for a frequency is a weighted mean over the phonons within about 12% of it, each scaled to it as the fourth power (or within about 20% and as the square, for the pure crystal's). So near a sharp resonance it can be far from the rate at that very frequency. Mass and bonds interfere, so their separate parts don't add up to the whole. A resonance here is a frequency at which one scattering channel's phase shift rises through an odd multiple of π/2, where that channel scatters as strongly as it can. It may be sharp or very broad, and is counted only if the shift goes on by at least 0.1π before it falls back. The shifts are found with the crystal's spectrum smoothed over about 0.2% of its highest frequency, so a resonance that needs a sharper feature of that spectrum, such as a flat band's edge, isn't counted. In 200 tests on coarser grids of frequencies and wavevectors, 96% gave the same result within 3%. In the others the lowest resonance moved by up to 60%, or was found on only one grid.", "The pure crystal was relaxed in each method, at 0 K and with no thermal expansion. HSE06's was relaxed in r²SCAN with the hybrid's change in the forces and stress added, as found in a supercell of 72 atoms.", "Its harmonic force constants come from moving each atom by ±0.02 Å, in r²SCAN in a supercell of 192 atoms. HSE06's and PBEsol's are those, plus the method's own difference from r²SCAN in 72 atoms. Each supercell has one k-point, away from Γ, and a cutoff of 420 eV. The dipoles' long-range part has VASP's Born charges in PBEsol, and the electronic permittivity in r²SCAN from our DFT code. It's multiplied by 1.01 in HSE06 and 0.92 in PBEsol, as fitted to their distant force constants.", "Its third- and fourth-order constants were fitted to the forces in small, randomly shaken supercells, in r²SCAN and in PBEsol. HSE06 has no fit of its own. It takes r²SCAN's, with the third order multiplied by 0.99, the ratio of the two methods' cubic forces in one shaken supercell.", "The conductivity is the lattice's alone, with three-phonon, four-phonon and natural isotope scattering, and is a mean over directions unless one is named. Relaxation times were summed over a mesh of 10,625 wavevectors, except in the three lowest branches, which our own script summed over 6,000 distinct ones that crowd towards Γ. There the three- and four-phonon rates are interpolated, with the three-phonon ones near Γ calculated on meshes two and four times as fine. For longer waves than were calculated, both are taken to fall as the square of the frequency. What the full solution of the Boltzmann equation adds to the relaxation times' result was taken from a mesh of 2,025 wavevectors, and the tunnelling between branches was added."], "known_error": "This method missed our pass mark against measurements at 300 K. For 11 impurities that give few free carriers, r²SCAN's added thermal resistivity is typically off by a factor of 1.6, either way, where the mark was 1.5. The worst three are off by 2.5 to 3, and the conductivity itself typically by 22%. Of 21 pairs of their samples that differ clearly, 15 are in the right order. A twelfth impurity gave no result. The change in the force constants is cut off beyond the nearest atoms, in every method alike. Against r²SCAN's own forces for a frozen sound wave, on ten dopants, that put the bonds' part of the scattering off by about 10% in the middle of the acoustic band, and by a typical factor of 1.5 (2.7 at worst) at the lowest frequencies tested, either way. Against published calculations of 12 defects, r²SCAN's added resistivity is within 40% for nine. For three shallow dopants it's about two to four times smaller than theirs, which we haven't explained."}, "results": {"r²SCAN": {"mean_conductivity_at_300_K_W_per_m_K": {"pure": 339, "1e17 per cm³": 335, "1e18 per cm³": 310, "1e19 per cm³": 230, "1e20 per cm³": 101, "1e21 per cm³": 25.6}, "defects_per_cm3_that_lower_it_by": {"a tenth": 1.3e+18, "half": 3e+19}, "with_1e20_defects_per_cm3": {"fall_at_300_K_percent": 70, "added_thermal_resistivity_at_300_K_m_K_per_kW": 7.0, "conductivity_at_300_K_with_part_of_the_scattering_W_per_m_K": {"the change of mass alone": 119, "the change of the bonds alone": 192}, "other_conductivities_W_per_m_K": {"across c, at 300 K": {"pure": 347, "with_defects": 99.2}, "along c, at 300 K": {"pure": 324, "with_defects": 104}, "at 200 K": {"pure": 724, "with_defects": 122}, "at 400 K": {"pure": 219, "with_defects": 85.0}, "at 600 K": {"pure": 129, "with_defects": 64.4}, "with boundaries that limit free paths to 20 nm, at 300 K": {"pure": 36.8, "with_defects": 27.7}, "with boundaries that limit free paths to 100 nm, at 300 K": {"pure": 103, "with_defects": 53.4}, "with boundaries that limit free paths to 1000 nm, at 300 K": {"pure": 227, "with_defects": 74.5}}, "below_which_half_of_the_heat_is_carried_by_relaxation_times_at_300_K": {"frequency_THz": {"pure": 5.4}, "free_path_nm": {"pure": 280}}, "mean_scattering_rates_of_phonons_at_300_K_per_ns": {"2 THz": {"by_the_defects": 14, "by_their_mass_alone": 6.8, "by_their_bonds_alone": 0.51, "in_the_pure_crystal": 3.2}, "3 THz": {"by_the_defects": 370, "by_their_mass_alone": 110, "by_their_bonds_alone": 2.9, "in_the_pure_crystal": 7.0}, "4 THz": {"by_the_defects": 290, "by_their_mass_alone": 560, "by_their_bonds_alone": 11, "in_the_pure_crystal": 13}, "6 THz": {"by_the_defects": 120, "by_their_mass_alone": 90, "by_their_bonds_alone": 130, "in_the_pure_crystal": 32}, "8 THz": {"by_the_defects": 110, "by_their_mass_alone": 56, "by_their_bonds_alone": 95, "in_the_pure_crystal": 63}, "12 THz": {"by_the_defects": 100, "by_their_mass_alone": 76, "by_their_bonds_alone": 59, "in_the_pure_crystal": 150}}}, "lowest_resonance": {"frequency_THz": 2.7}, "the_guest's_neighbours": [{"to": "3 N", "distance_Å": 2.05, "stretching_constant_eV_per_Å2": 14.2}, {"to": "1 N", "distance_Å": 2.21, "stretching_constant_eV_per_Å2": 7.1}], "Al's_neighbours_in_the_pure_crystal": [{"to": "3 N", "distance_Å": 1.89, "stretching_constant_eV_per_Å2": 9.0}, {"to": "1 N", "distance_Å": 1.9, "stretching_constant_eV_per_Å2": 8.2}], "principal_stiffnesses_against_moving_that_atom_alone_eV_per_Å2": {"Ta": [12.9, 31.6, 31.6], "Al in the pure crystal": [20.8, 23.0, 23.0]}}, "HSE06": {"mean_conductivity_at_300_K_W_per_m_K": {"pure": 334, "1e17 per cm³": 330, "1e18 per cm³": 307, "1e19 per cm³": 229, "1e20 per cm³": 101, "1e21 per cm³": 25.7}, "defects_per_cm3_that_lower_it_by": {"a tenth": 1.3e+18, "half": 3.1e+19}, "with_1e20_defects_per_cm3": {"fall_at_300_K_percent": 70, "added_thermal_resistivity_at_300_K_m_K_per_kW": 6.9, "conductivity_at_300_K_with_part_of_the_scattering_W_per_m_K": {"the change of mass alone": 118, "the change of the bonds alone": 194}, "other_conductivities_W_per_m_K": {"across c, at 300 K": {"pure": 342, "with_defects": 99.7}, "along c, at 300 K": {"pure": 320, "with_defects": 104}, "at 200 K": {"pure": 712, "with_defects": 123}, "at 400 K": {"pure": 216, "with_defects": 85.4}, "at 600 K": {"pure": 127, "with_defects": 64.6}, "with boundaries that limit free paths to 20 nm, at 300 K": {"pure": 36.8, "with_defects": 27.8}, "with boundaries that limit free paths to 100 nm, at 300 K": {"pure": 102, "with_defects": 53.7}, "with boundaries that limit free paths to 1000 nm, at 300 K": {"pure": 224, "with_defects": 75.0}}, "below_which_half_of_the_heat_is_carried_by_relaxation_times_at_300_K": {"frequency_THz": {"pure": 5.3}, "free_path_nm": {"pure": 280}}, "mean_scattering_rates_of_phonons_at_300_K_per_ns": {"2 THz": {"by_the_defects": 12, "by_their_mass_alone": 7.0, "by_their_bonds_alone": 0.47, "in_the_pure_crystal": 3.3}, "3 THz": {"by_the_defects": 480, "by_their_mass_alone": 120, "by_their_bonds_alone": 2.6, "in_the_pure_crystal": 7.1}, "4 THz": {"by_the_defects": 280, "by_their_mass_alone": 540, "by_their_bonds_alone": 9.8, "in_the_pure_crystal": 14}, "6 THz": {"by_the_defects": 110, "by_their_mass_alone": 88, "by_their_bonds_alone": 110, "in_the_pure_crystal": 32}, "8 THz": {"by_the_defects": 100, "by_their_mass_alone": 58, "by_their_bonds_alone": 89, "in_the_pure_crystal": 65}, "12 THz": {"by_the_defects": 100, "by_their_mass_alone": 76, "by_their_bonds_alone": 55, "in_the_pure_crystal": 150}}}, "lowest_resonance": {"frequency_THz": 2.9}, "the_guest's_neighbours": [{"to": "3 N", "distance_Å": 2.03, "stretching_constant_eV_per_Å2": 15.6}, {"to": "1 N", "distance_Å": 2.22, "stretching_constant_eV_per_Å2": 7.1}], "Al's_neighbours_in_the_pure_crystal": [{"to": "3 N", "distance_Å": 1.89, "stretching_constant_eV_per_Å2": 8.8}, {"to": "1 N", "distance_Å": 1.9, "stretching_constant_eV_per_Å2": 7.9}], "principal_stiffnesses_against_moving_that_atom_alone_eV_per_Å2": {"Ta": [14.1, 32.3, 32.3], "Al in the pure crystal": [20.6, 22.8, 22.8]}}, "PBEsol": {"mean_conductivity_at_300_K_W_per_m_K": {"pure": 308, "1e17 per cm³": 305, "1e18 per cm³": 284, "1e19 per cm³": 211, "1e20 per cm³": 92.2, "1e21 per cm³": 23.6}, "defects_per_cm3_that_lower_it_by": {"a tenth": 1.4e+18, "half": 3e+19}, "with_1e20_defects_per_cm3": {"fall_at_300_K_percent": 70, "added_thermal_resistivity_at_300_K_m_K_per_kW": 7.6, "conductivity_at_300_K_with_part_of_the_scattering_W_per_m_K": {"the change of mass alone": 110, "the change of the bonds alone": 180}, "other_conductivities_W_per_m_K": {"across c, at 300 K": {"pure": 314, "with_defects": 90.4}, "along c, at 300 K": {"pure": 297, "with_defects": 95.8}, "at 200 K": {"pure": 644, "with_defects": 111}, "at 400 K": {"pure": 201, "with_defects": 77.9}, "at 600 K": {"pure": 118, "with_defects": 59.1}, "with boundaries that limit free paths to 20 nm, at 300 K": {"pure": 35.5, "with_defects": 26.5}, "with boundaries that limit free paths to 100 nm, at 300 K": {"pure": 97.6, "with_defects": 49.9}, "with boundaries that limit free paths to 1000 nm, at 300 K": {"pure": 211, "with_defects": 69.1}}, "below_which_half_of_the_heat_is_carried_by_relaxation_times_at_300_K": {"frequency_THz": {"pure": 5.2}, "free_path_nm": {"pure": 260}}, "mean_scattering_rates_of_phonons_at_300_K_per_ns": {"2 THz": {"by_the_defects": 13, "by_their_mass_alone": 8.6, "by_their_bonds_alone": 0.52, "in_the_pure_crystal": 3.7}, "3 THz": {"by_the_defects": 470, "by_their_mass_alone": 170, "by_their_bonds_alone": 3.0, "in_the_pure_crystal": 7.8}, "4 THz": {"by_the_defects": 270, "by_their_mass_alone": 430, "by_their_bonds_alone": 12, "in_the_pure_crystal": 15}, "6 THz": {"by_the_defects": 130, "by_their_mass_alone": 73, "by_their_bonds_alone": 110, "in_the_pure_crystal": 36}, "8 THz": {"by_the_defects": 110, "by_their_mass_alone": 65, "by_their_bonds_alone": 80, "in_the_pure_crystal": 70}, "12 THz": {"by_the_defects": 99, "by_their_mass_alone": 72, "by_their_bonds_alone": 58, "in_the_pure_crystal": 180}}}, "lowest_resonance": {"frequency_THz": 3.0}, "the_guest's_neighbours": [{"to": "3 N", "distance_Å": 2.02, "stretching_constant_eV_per_Å2": 15.6}, {"to": "1 N", "distance_Å": 2.2, "stretching_constant_eV_per_Å2": 6.9}], "Al's_neighbours_in_the_pure_crystal": [{"to": "3 N", "distance_Å": 1.89, "stretching_constant_eV_per_Å2": 8.8}, {"to": "1 N", "distance_Å": 1.9, "stretching_constant_eV_per_Å2": 7.9}], "principal_stiffnesses_against_moving_that_atom_alone_eV_per_Å2": {"Ta": [14.3, 32.4, 32.4], "Al in the pure crystal": [19.6, 21.8, 21.8]}}}, "agreement": "At 300 K, 1e20 of these defects per cm³ lower the mean conductivity by 70% in r²SCAN, 70% in HSE06 and 70% in PBEsol. So the methods agree closely on the added resistivity, whose largest value is 1.10 times the smallest. Beside that of the Al that it replaces, the guest's mean stiffness is 14% higher in r²SCAN, 19% higher in HSE06 and 25% higher in PBEsol. In every method the change of mass alone scatters more than that of the bonds. The lowest resonance is at 2.7 THz in r²SCAN, 2.9 THz in HSE06 and 3.0 THz in PBEsol.", "structure": {"host": {"cell_in_Å": {"r²SCAN": {"a": 3.105, "c": 4.976}, "HSE06": {"a": 3.104, "c": 4.975}, "PBEsol": {"a": 3.113, "c": 4.982}}, "sites_in_r²SCAN": [["Al", "2b", 0.3333, 0.6667, 0.0017], ["N", "2b", 0.3333, 0.6667, 0.3833]], "starting_structure": "a measured one from the Crystallography Open Database"}, "the_guest's_place_in_r²SCAN_as_fractions_of_the_cell": [0.333, 0.667, 0.941], "nearby_atoms_in_r²SCAN_in_Å_from_the_guest_with_x_along_a_and_y_in_the_plane_of_a_and_b": [["Ta", 0.0, 0.0, 0.0], ["N", -1.75, -1.01, -0.33], ["N", 1.75, -1.01, -0.33], ["N", 0.0, 2.02, -0.33], ["N", 0.0, 0.0, 2.21], ["N", 0.0, 0.0, -2.68], ["Al", 1.61, -0.93, -2.21], ["Al", 0.0, 1.86, -2.21], ["Al", -1.61, -0.93, -2.21], ["Al", -1.58, 2.75, 0.32], ["Al", 1.59, -2.74, 0.32], ["Al", 3.17, 0.0, 0.32], ["Al", 1.58, 2.74, 0.32], ["Al", -3.17, 0.0, 0.32], ["Al", -1.59, -2.74, 0.32], ["Al", 1.55, -0.89, 2.78], ["Al", 0.0, 1.79, 2.78], ["Al", -1.55, -0.89, 2.78]]}, "notes": {"on all the methods": ["These values are for this defect alone, spread at random, with no clusters or precipitates. The higher concentrations may be far more than the crystal can dissolve.", "Scattering by the defect's spin, or by its hopping between equivalent distortions, is left out.", "Spin–orbit coupling is left out.", "In r²SCAN, the added resistivity at 1e20 per cm³ changes by 2% without the finest mesh of wavevectors, by relaxation times, and by 3.5% if the second neighbours' own force constants come from the strain alone.", "The pure crystal's own force constants and scattering rates were calculated once beforehand, in 203 core-hours, which the runs below leave out."]}, "run_times": ["r²SCAN relaxation in VASP, 2 runs (72 to 192 atoms): 974 to 1,549 s each on 32 vCPUs (AMD EPYC, Intel Xeon).", "r²SCAN relaxation in VASP (72 atoms): 79 s on 16 vCPUs (Intel Xeon).", "r²SCAN force constants in VASP, 2 runs (72 atoms): 776 to 1,795 s each on 16 vCPUs (AMD EPYC).", "the change in the force constants, and the supercell's stability, 4 runs: 1 to 2 s each on 4 vCPUs (AMD EPYC, Intel Xeon).", "r²SCAN force constants in VASP, 3 runs (192 atoms): 1,581 to 2,796 s each on 32 vCPUs (Intel Xeon).", "the T-matrix, and the Boltzmann equation in phono3py, 3 runs: 164 to 175 s each on 16 vCPUs (AMD EPYC).", "the scattering's phase shifts, for any resonances, 3 runs: 60 to 86 s each on 16 vCPUs (AMD EPYC, Intel Xeon).", "HSE06 relaxation in VASP (72 atoms): 875 s on 16 vCPUs (AMD EPYC).", "HSE06 single point, with the orbitals' phases, in VASP (72 atoms): 469 s on 16 vCPUs (Intel Xeon).", "HSE06 force constants in VASP, 2 runs (72 atoms): 1,163 to 3,211 s each on 16 vCPUs (AMD EPYC, Intel Xeon).", "PBEsol relaxation in VASP (72 atoms): 192 s on 16 vCPUs (AMD EPYC).", "PBEsol force constants in VASP (72 atoms): 414 s on 16 vCPUs (Intel Xeon)."]}